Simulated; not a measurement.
{"formula": "HgCdSe2", "space_group": "Cm", "property": "band gap under pressure", "method": {"name": "r²SCAN+rVV10, from cells of slightly less and more volume with the shape and atoms relaxed, at 0 K", "program": "dft", "known_error": "In our tests of r²SCAN on nine mostly stiff crystals without moments, the gap's dE/d ln V was on average 1.0 eV from the measured one and its dE/dP 7 meV per GPa, though a soft crystal's error per GPa can be many times that."}, "notes": ["The remaining notes are on the crystal's structure and ground state.", "With spin–orbit coupling a gap in r²SCAN+rVV10 is usually too narrow, so it needn't be nearer the real one than the gap without."], "caution": "Some of these results are doubtful; see the notes after them.", "values": {"gap_slope_with_pressure_meV_per_GPa": 31.7, "gap_slope_with_log_volume_eV": -1.7, "least_direct_gap_slope_with_log_volume_eV": -1.7, "hydrostatic_bulk_modulus_GPa": 53.7}, "structure": {"cell": {"a": 14.368, "b": 4.334, "c": 7.486, "beta": 100.07}, "sites": [["Hg", "2a", 0, 0, 0], ["Hg", "2a", 0.2498, 0, 0.747], ["Cd", "2a", 0.5001, 0, 0.4979], ["Cd", "2a", 0.7504, 0, 0.2469], ["Se", "2a", 0.1885, 0, 0.0624], ["Se", "2a", 0.4379, 0, 0.8098], ["Se", "2a", 0.6865, 0, 0.5573], ["Se", "2a", 0.9371, 0, 0.3139]], "relaxed_in": "r²SCAN+rVV10", "starting_structure": "a calculated one from the Alexandria database"}, "ground_state": {"method": "r²SCAN+rVV10", "program": "dft", "energy_above_hull_meV_per_atom": 17, "band_gap_eV": 0.14, "band_gap_with_spin_orbit_eV": 0.0, "magnetic_order": "none"}, "notes_on_the_results": {"notes": ["With 1% less and more volume (steps of 0.01 in ln V), and the shape and atoms relaxed, the pressure changes by +0.55 and −0.52 GPa, which is a bulk modulus of 53.7 GPa. Each 1% of volume changes a by 0.33%, b by 0.33% and c by 0.34%, and the angles too.", "The r²SCAN+rVV10 gap changes by +17 meV when squeezed and by −17 meV when stretched, so dE/d ln V is −1.70 eV and dE/dP is 31.7 meV per GPa.", "The gap stays direct, so the least direct gap has nearly the same slope.", "Spin–orbit coupling closes the gap in r²SCAN+rVV10, so these values, which leave it out, may be far off.", "The remaining notes are on the crystal's structure and ground state.", "In r²SCAN+rVV10, a gap as narrow as this crystal's is often half the real one, or less."]}, "run_times": {"this_property": ["r²SCAN+rVV10 relaxation in a fixed cell, 7 runs (8 atoms, 200 k-points): from 15 s (1 step) to 46 s (4 steps) on 16 vCPUs (AMD EPYC), summing to 3.5 min.", "r²SCAN+rVV10 single point with band energies, 3 runs (8 atoms): from 18 s (120 k-points, bands at 174 k-points) to 23 s (96 k-points, bands at 141 k-points) on 16 vCPUs (AMD EPYC), summing to 63 s.", "Together these used 72 vCPU-minutes."]}}